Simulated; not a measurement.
{"formula": "Tl2AgCuCl5", "space_group": "Cmc2_1", "property": "orbital make-up of the electronic states", "method": {"name": "r²SCAN+U+rVV10 (U = 3 eV on Cu), with Löwdin's projections of the states", "program": "our DFT code", "known_error": "In our tests on eleven compounds of Cr to Ni, VASP's U, which acts on other orbitals than our DFT code's, gave the d states 1 to 9 points more of the valence edge, in one made the lowest empty state another band's, and moved the d states' centre up by up to 0.4 eV and the anion's p down by up to 0.6 in the five where those were compared, while another choice of orbitals often changes a share by 10 to 60% of itself."}, "notes": ["Our DFT code projects the states on free atoms' orbitals, made orthogonal by Löwdin's method, and our own script averages over energy, so counts and shares are approximate.", "A shell's centre is the mean energy of the middle 80% of its filled states, over all its element's atoms, and its marks are the means around their 10% and 90% points. Its count includes its share of the bonds, so a formally empty shell has one too.", "Energies are from the Fermi level, and states are counted down to −12 eV, or −17 for Tl 6s, Tl 6p and Cl 3p. A shell may have gaps between its marks, so its centre is a mean and needn't be a level. Weight in a distant band can pull a mark far out, and the centre too.", "The U lowers the filled states of the shell that it acts on and raises the empty ones, so these figures depend on its size.", "Densities of states are of both spins, and are converged to about 5%, except beside narrow peaks and in dips. Those at the Fermi level are averaged over about 0.1 eV, so beside a steep edge they take in its tail.", "The rest of the states lies in shells that aren't named, such as most elements' outer s, or in no orbital, as between the atoms. Most metals' empty p shells aren't projected on, so their neighbours' counts and shares take in part of that weight.", "These states are calculated without spin–orbit coupling, which would split Tl 6p.", "The remaining notes are on the crystal's structure and ground state.", "r²SCAN+U+rVV10 can choose the wrong magnetic order, or give one to a crystal that really has none."], "caution": "The crystal's structure or ground state is in some doubt; see the notes after the results.", "structure": {"cell": {"a": 3.991, "b": 18.026, "c": 12.272}, "sites": [["Tl", "4a", 0, 0.118, 0], ["Tl", "4a", 0, 0.1333, 0.3732], ["Ag", "4a", 0, 0.209, 0.6718], ["Cu", "4a", 0, 0.4476, 0.2483], ["Cl", "4a", 0, 0.0396, 0.6655], ["Cl", "4a", 0, 0.2944, 0.0319], ["Cl", "4a", 0, 0.3165, 0.3121], ["Cl", "4a", 0, 0.3576, 0.6841], ["Cl", "4a", 0, 0.5051, 0.4129]], "relaxed_in": "r²SCAN+U+rVV10 (U = 3 eV on Cu)", "starting_structure": "a calculated one from the Alexandria database"}, "values": {"filled_shells": {"Tl 6s": {"electrons_per_atom": 1.9, "centre_eV": -3.42, "lower_mark_eV": -5.4, "upper_mark_eV": -0.4}, "Tl 6p": {"electrons_per_atom": 0.9, "centre_eV": null, "lower_mark_eV": null, "upper_mark_eV": -1.3}, "Ag 4d": {"electrons_per_atom": 9.8, "centre_eV": -2.26, "lower_mark_eV": -3.8, "upper_mark_eV": -0.6}, "Cu 3d": {"electrons_per_atom": 9.6, "centre_eV": -2.38, "lower_mark_eV": -4.2, "upper_mark_eV": -0.8}, "Cl 3p": {"electrons_per_atom": 5.5, "centre_eV": -2.74, "lower_mark_eV": -4.7, "upper_mark_eV": -0.7}}, "states_at_the_fermi_level_per_eV_per_atom": 0.54, "mean_states_per_eV_per_atom_in_ranges_from_the_fermi_level": {"−1.5 to 0 eV": 0.88, "−0.3 to 0 eV": 0.66, "0 to 0.3 eV": 0.35, "0 to 1.5 eV": 0.074}, "shares_at_the_fermi_level_percent": {"Cl 3p": 50, "Ag 4d": 19, "Tl 6s": 16, "Cu 3d": 12, "Tl 6p": 1, "the rest": 2}, "states_at_the_fermi_level_per_eV_per_atom_of_its_element": {"Tl 6s": 0.4, "Tl 6p": 0.033, "Ag 4d": 0.9, "Cu 3d": 0.59, "Cl 3p": 0.48}}, "ground_state": {"method": "r²SCAN+U+rVV10", "program": "our DFT code", "energy_above_hull_meV_per_atom": 45, "magnetic_order": "antiferromagnetic", "kind_of_order_is_decided_in_this_method": false}, "notes_on_the_results": {"notes": ["Part of Tl 6p lies far down, among the s bands, which pull its lower mark down to −15.0 eV, and can pull its centre too, which comes out at −5.68 eV, so neither is given as a value.", "Within 1.5 eV of the Fermi level the density of states, per eV and atom and averaged over about 0.1 eV, is highest (1.27) at −0.75 eV. Within 1.5 eV of the Fermi level it is lowest (0.000) at the upper end of that range.", "The remaining notes are on the crystal's structure and ground state.", "The crystal's relaxation moved far from the starting structure.", "The magnetic order is undecided, since the lowest states are too close to rank with confidence.", "The electrons with a U may settle in several states, and this is the lowest that a search found in this cell.", "The crystal comes out as a metal with its U, which suits insulators: a U favours moments, and an order of charges or orbitals that would open a gap can be missed."]}, "run_times": {"this_property": ["Our DFT code, r²SCAN+U+rVV10 single point with density of states (18 atoms, 243 k-points, 1,734-point k-mesh for the density of states, spin-polarised): 19 min on 16 vCPUs (Intel Xeon)."]}}